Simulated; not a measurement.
{"material": "Pm-3m TiIr₃(111) on Fm-3m Pt(111)", "family": "joints between two conductors", "design": {"substrate": "Pt", "film": "TiIr3", "fit": 1}, "method": "One abrupt interface between two stoichiometric slabs in vacuum, at 0 K, with the film strained to the substrate. Indices are on the axes of each space group's standard setting. Each crystal was relaxed beforehand in r²SCAN+rVV10 in VASP. The learned potential PET-MAD ranked its faces and endings, and with D3 chose the arrangement, and but for magnetic metals and some other magnets set the film's thinning and inner displacements and each slab's far face, which DFT holds as they are. r²SCAN+rVV10 in our DFT code (PAW, 480 eV, dipole correction) relaxed up to 6 Å on each side of the interface, and the same atoms of each slab alone, for up to three pairs of endings. The values are those of the pair with the highest work of separation less the cost of its two cuts, which is the potential's less what the bare slabs gain in DFT.", "check_against_measurements": {"summary": "The works were compared with published values for 30 pairs. The 6 pairs of solid elements, whose values rest on estimated surface energies, were 0.27 J/m² off (root mean square), but the 24 of a metal on a carbide, nitride or boride, mostly measured as liquid drops and then raised by 28% (the median by which the solid metals' calculated surface energies exceed their liquids' measured surface tensions), were 1.3 J/m² too high on average, and their differences hardly beat predicting none (1.15 against 1.26 J/m²). The work functions of 41 faces, nearly all of elements, were 0.31 eV off, and 0.11 eV too low on average. Works between other compounds, and the distance, are unchecked. About a fifth of the library was added after this comparison: most of its magnets, ordered alloys and semimetals, every crystal of over 24 atoms, and those with Pr, Nd or a noble gas.", "properties": {"work of separation": {"bar": "missed, with an error in a change of 1.18 J/m², against a bar of 0.45 and 1.44 for predicting no change", "least_change_taken_as_resolved": "1.45 J/m²"}, "contact potential": {"bar": "missed, with an error in a change of 0.41 eV, against a bar of 0.30 and 0.82 for predicting no change", "least_change_taken_as_resolved": "0.45 eV"}}}, "warnings": ["Nothing tests how far the two crystals would react in time, or whether this interface could be grown. Other faces, endings or oxygen contents can give very different values."], "substrate": {"formula": "Pt", "space_group": "Fm-3m", "lattice_lengths_A": [3.935, 3.935, 3.935], "face": "(111)", "cells_in_the_ending": 1, "outer_planes_before_relaxing": "Pt, Pt at 2.3 Å", "bare_work_function_eV": 5.86}, "film": {"formula": "TiIr3", "space_group": "Pm-3m", "lattice_lengths_A": [3.841, 3.841, 3.841], "face": "(111)", "cells_in_the_ending": 1, "outer_planes_before_relaxing": "TiIr₃, TiIr₃ at 2.2 Å", "on_the_relaxed_bare_face": "each element's outermost atom lies at a depth of 0.0 Å for Ir and 0.0 Å for Ti", "note": "The lattice lengths are the unstrained crystal's, and the bare levels the strained film's.", "bare_work_function_eV": 5.0}, "fit": "1 cell of TiIr₃(111) on 4 of Pt(111), with [01-1] along [10-1], in 26.8 Å² and 48 atoms; the film is strained by +2.5% and +2.5% in the plane and −0.9% along its normal", "values": {"work_of_separation_J_per_m2": 5.33, "shortest_distance_across_A": 2.7, "contact_potential_eV": -0.85}, "standard_errors": {}, "definitions": {"work_of_separation_J_per_m2": "The energy to part the interface into two relaxed slabs, with the film still strained.", "shortest_distance_across_A": "The shortest distance between an atom of the substrate and one of the film.", "contact_potential_eV": "The film's work function less the substrate's, on the bare faces that join."}, "search": ["the learned potential PET-MAD, with D3's dispersion, relaxed 32 placings, and has a work of separation of 5.58 J/m² for this one", "TiIr₃ ends, before relaxing and in one cell of its face, in TiIr₃, TiIr₃ at 2.2 Å"], "other_endings": [], "bonding": "shortest distance across 2.70 Å (Ir–Pt, the film's atom first); contacts within 1.17 times their covalent radii and 0.7 Å of both atoms' shortest: Ir–Pt 33.6 per nm² at 2.70–2.72 Å, Ti–Pt 11.2 per nm² at 2.73–2.74 Å", "structure": {"cell_A": [[5.566, 0.0, 0.0], [-2.783, 4.82, 0.0], [0.0, 0.0, 38.4]], "symbols": "Pt Pt Pt Pt Pt Pt Pt Pt Pt Pt Pt Pt Pt Pt Pt Pt Pt Pt Pt Pt Pt Pt Pt Pt Ti Ir Ir Ir Ti Ir Ir Ir Ti Ir Ir Ir Ti Ir Ir Ir Ti Ir Ir Ir Ti Ir Ir Ir", "substrate_atoms": 24, "positions_from_the_learned_potential_A": [[1.39, 0.81, 6.97], [0.0, 1.61, 9.26], [2.78, -0.0, 11.51], [1.4, 0.8, 13.76], [0.01, 1.61, 15.99], [-2.77, 4.81, 18.34], [0.0, 3.22, 6.97], [-1.39, 4.02, 9.26], [1.39, 2.41, 11.51], [0.01, 3.22, 13.76], [-1.38, 4.02, 16.07], [-1.39, 2.42, 18.34], [4.18, 0.81, 6.97], [2.78, 1.61, 9.26], [5.57, -0.0, 11.51], [4.17, 0.8, 13.76], [2.79, 1.61, 16.07], [2.8, 0.0, 18.33], [2.78, 3.22, 6.97], [1.39, 4.02, 9.26], [4.17, 2.41, 11.51], [2.79, 3.21, 13.78], [1.4, 4.02, 16.07], [1.41, 2.42, 18.34], [0.01, 1.61, 31.34], [2.79, 1.57, 31.43], [-1.35, 4.03, 31.43], [1.38, 4.03, 31.43], [0.0, 4.81, 29.35], [0.01, 0.0, 29.29], [1.4, 2.41, 29.29], [-1.38, 2.41, 29.29], [2.79, 3.21, 27.09], [0.01, 3.22, 27.09], [4.18, 0.8, 27.09], [1.4, 0.8, 27.09], [0.01, 1.6, 24.92], [2.79, 1.61, 24.9], [-1.38, 4.02, 24.9], [1.4, 4.01, 24.9], [2.79, 0.01, 22.69], [-2.77, 4.82, 22.7], [1.41, 2.41, 22.7], [-1.39, 2.41, 22.7], [2.79, 3.21, 20.57], [0.01, 3.22, 20.54], [4.18, 0.8, 20.53], [1.41, 0.8, 20.54]], "relaxed_positions_A": [[1.39, 0.81, 6.97], [0.0, 1.61, 9.26], [2.78, 0.0, 11.51], [1.38, 0.81, 13.76], [-0.02, 1.62, 16.0], [-2.78, 4.81, 18.33], [0.0, 3.22, 6.97], [-1.39, 4.02, 9.26], [1.39, 2.41, 11.51], [-0.02, 3.23, 13.76], [-1.4, 4.03, 16.06], [-1.4, 2.42, 18.33], [4.18, 0.81, 6.97], [2.78, 1.61, 9.26], [5.57, 0.0, 11.51], [4.15, 0.81, 13.76], [2.77, 1.62, 16.06], [2.78, 0.0, 18.33], [2.78, 3.22, 6.97], [1.39, 4.02, 9.26], [4.17, 2.41, 11.51], [2.77, 3.22, 13.78], [1.38, 4.03, 16.05], [1.4, 2.42, 18.33], [-0.0, 1.62, 31.31], [2.78, 1.58, 31.4], [-1.36, 4.04, 31.4], [1.37, 4.03, 31.4], [-0.01, 4.82, 29.32], [-0.0, 0.01, 29.26], [1.39, 2.42, 29.26], [-1.39, 2.42, 29.26], [2.78, 3.22, 27.06], [-0.0, 3.22, 27.06], [4.17, 0.81, 27.06], [1.39, 0.81, 27.06], [-0.01, 1.61, 24.91], [2.78, 1.62, 24.87], [-1.4, 4.02, 24.87], [1.39, 4.02, 24.86], [2.77, 0.01, 22.69], [-2.79, 4.83, 22.67], [1.39, 2.42, 22.67], [-1.4, 2.42, 22.67], [2.77, 3.22, 20.55], [-0.0, 3.23, 20.52], [4.16, 0.81, 20.52], [1.39, 0.81, 20.52]], "largest_force_eV_per_A": 0.015}, "run_times": ["structure search with the learned potential PET-MAD and D3 (48 atoms): 77 s on 16 vCPUs (AMD EPYC).", "r²SCAN+rVV10 relaxation of a slab in our DFT code, 3 runs (24 to 48 atoms): 72 to 218 s each on 16 vCPUs (Intel Xeon).", "r²SCAN+rVV10 single point of a slab in our DFT code, 3 runs (24 to 48 atoms): 66 to 163 s each on 16 vCPUs (Intel Xeon)."]}